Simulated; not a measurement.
{"formula": "BaYAgSe3", "space_group": "Cmcm", "property": "refractive index and optical absorption", "method": {"name": "r²SCAN+rVV10 by independent particles, moved to HSE06's gap, without excitons, local fields, phonons or spin–orbit coupling", "program": "dft", "known_error": "In our tests on 54 crystals with direct gaps over 1.2 eV, it missed the refractive index measured below the gap by 3% on average, while Abbe numbers were about a quarter too high, and absorption near the edge was often only half the measured."}, "notes": ["The onsets share the error of HSE06's gap. In our tests on 80 compounds of Cu or Ag, HSE06 missed the measured gap by 0.35 eV on average, and was usually too narrow.", "Coordinates of k are in the reciprocal axes of the conventional cell.", "The remaining notes are on the crystal's structure and ground state.", "r²SCAN+rVV10 puts Cu's and Ag's filled d levels too high, so such a compound's gap is typically 0.6 to 1.1 eV too narrow, and can close."], "caution": "Some of these results are doubtful; see the notes after them.", "structure": {"cell": {"a": 4.252, "b": 14.1, "c": 10.679}, "sites": [["Ag", "4c", 0, 0.4683, 0.25], ["Ba", "4c", 0, 0.7504, 0.25], ["Y", "4a", 0, 0, 0], ["Se", "4c", 0, 0.0787, 0.25], ["Se", "8f", 0, 0.3629, 0.0494]], "relaxed_in": "r²SCAN+rVV10", "starting_structure": "a measured one from the Crystallography Open Database"}, "values": {"refractive_index_at_long_wavelengths": 2.56, "electronic_permittivity": 6.55, "refractive_index_at_589_nm": 2.76, "refractive_index_at_589_nm_by_polarisation": {"along a": 2.8, "along b": 2.72, "along c": 2.76}, "birefringence_at_long_wavelengths": 0.052, "birefringence_at_589_nm": 0.078, "abbe_number": null, "onset_of_direct_absorption_at_1_per_μm_eV": 2.5, "onset_above_band_gap_eV": 0.43, "onset_of_direct_absorption_at_10_per_μm_eV": 3.6, "direct_absorption_at_589_nm_per_μm": 0, "efficiency_of_an_ideal_solar_cell_0.5_μm_thick_by_direct_absorption_percent": 9.0}, "ground_state": {"method": "r²SCAN+rVV10", "program": "dft", "energy_above_hull_meV_per_atom": 0, "magnetic_order": "none"}, "notes_on_the_results": {"notes": ["Every transition is moved up by 0.47 eV, which makes the least direct gap 2.38 eV, as in HSE06. The band gap in HSE06 is 2.07 eV, and without phonons nothing is absorbed between the two.", "The transition across r²SCAN+rVV10's least direct gap, at the zone-boundary point k = (0, 1, 0), is weak: its Kane energy 2|p|²/m is 0.09 eV, as a mean over polarisations (0.06 along a, 0.00 along b and 0.22 along c). That is summed over the 2 transitions within about 0.03 eV of the lowest. The first transition at that point whose mean Kane energy is 1 eV or more lies 1.37 eV higher.", "Some polarisation reaches 1 per μm at 2.44 eV, and at 3.09 eV all of them do, a spread of 0.66 eV. By axis, it is first reached at 2.44 eV along a, 2.79 eV along b and 3.09 eV along c.", "Up to 9 eV, the mean ε₂, smoothed, has a peak of 12 at 4.2 eV.", "The mean index rises by 0.1863 from 656 to 486 nm, for an Abbe number of 9.4, which doesn't count, since the crystal absorbs at or near those wavelengths.", "Sunlight (AM1.5G) offers 13.1 mA/cm² above the band gap of 2.07 eV, of which a film 500 nm thick on a mirror, with no reflection at its front, absorbs 5.6. With only the radiative loss of a perfect absorber with that gap, a film's efficiency would be 9.0%. That counts only direct absorption. With so indirect a gap a real film also absorbs with a phonon's help, as silicon does, and could be far more efficient.", "Spin–orbit coupling, which is left out, narrows the band gap by 0.08 eV, and may move the onsets by as much."]}, "run_times": {"this_property": ["HSE06 single point (12 atoms, 48 k-points): 2.2 min on 16 vCPUs (Intel Xeon).", "r²SCAN+rVV10 single point with independent-particle optics, 2 runs (12 atoms, 81 k-points): 34 s (1 k-point for the optics, 42 empty bands) and 11 min (78 empty bands) on 4 vCPUs (AMD EPYC).", "Together these used 80 vCPU-minutes."]}}